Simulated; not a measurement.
{"formula": "BaIrO3", "space_group": "Pm-3m", "property": "sound speeds, the Debye temperature, and rough estimates of the thermal conductivity", "method": {"name": "Christoffel's equation for sound, starting from the crystal as relaxed in vdW-DF-cx", "program": "VASP 6.6.1", "run_in": "vdW-DF-cx", "by_quantity": ["Debye temperature, longitudinal speed of sound, transverse speed of sound: vdW-DF-cx, from the elastic constants"], "in_general": "The elastic constants, from strained cells in the ground state's own method, give the speeds and the Debye temperature. Cahill's model gives the conductivity of a glass, and Slack's formula a rough one for the crystal, with no scattering calculated and the anharmonicity guessed from Poisson's ratio. In our test on 51 measured crystals, with r²SCAN's elastic constants, Slack's was typically off by a factor of 2.6, either way. The ground state's own program gives the stresses. Our own scripts fit the elastic constants to them, and apply the published formulas."}, "structure": {"cell": {"a": 4.013}, "sites": [["Ba", "1a", 0, 0, 0], ["Ir", "1b", 0.5, 0.5, 0.5], ["O", "3c", 0, 0.5, 0.5]], "relaxed_in": "vdW-DF-cx", "starting_structure": "a calculated one from the Materials Project"}, "values": {"longitudinal_sound_speed_of_a_polycrystal_in_km/s": 5.37, "shear_sound_speed_of_a_polycrystal_in_km/s": 2.75, "Debye_mean_of_the_sound_speeds_in_km/s": 3.08, "highest_sound_speed_in_any_direction_in_km/s": 5.41, "lowest_sound_speed_in_any_direction_in_km/s": 2.67, "acoustic_impedance_of_a_polycrystal_in_MRayl": 52.1, "Debye_temperature_from_the_elastic_constants_in_K": 391, "least_lattice_thermal_conductivity_at_300_K_by_Cahill's_model_in_W/(m_K)": 0.97, "lattice_thermal_conductivity_at_300_K_by_Slack's_formula_in_W/(m_K)": null}, "notes_on_the_results": {"notes": ["Sound, from the elastic constants by VASP's vdW-DF-cx: in a polycrystal 5.37 km/s lengthwise and 2.75 in shear, from a bulk modulus of 182 GPa, a shear modulus of 73.4 GPa and a density of 9.70 g/cm³. Its acoustic impedance is 52.1 MRayl.", "The three waves' speeds in km/s are 5.32, 2.81 and 2.81 along a. Over all directions they range from 2.67 to 5.41.", "Debye temperature: 391 K, from a mean speed of 3.08 km/s, which is over the single crystal's directions and weights the slowest waves most.", "Cahill's model gives 0.97 W/(m K) at 300 K for the conductivity that its lattice would have as a glass, which is roughly the least that it could have.", "In vdW-DF-cx it is a metal, whose electrons carry and scatter heat, so Slack's estimate is left out."]}, "run_times": {"this_calculation": ["The learned potential PET-OMat, finite-difference Hessian to precondition DFT's relaxation, 2 runs (5 atoms): 1 s each on 4 vCPUs (AMD EPYC).", "VASP, vdW-DF-cx relaxation in a fixed cell for the elastic constants, 2 runs (5 atoms, 17×17×17 k-mesh, 1 step): 2.7 to 5.6 min each on 16 vCPUs.", "Together these used 2.2 vCPU-hours."]}}